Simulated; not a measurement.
{"formula": "Ca2MgWO6", "space_group": "P2_1/c", "property": "point defect", "of": {"defect": "Mg on Ca's site"}, "method": {"name": "r²SCAN supercell at one k-point, searched from several starting structures in PBEsol, relaxed in VASP, given its energies by single points in our DFT code, corrected for its size, and set against HSE06's band edges", "program": "VASP 6.6.1 for the supercells' structures, with our DFT code for their energies, our DFT code for the band edges and the permittivity, and pydefect 0.10.1 for the correction", "known_error": "This sort of defect wasn't checked systematically, but donors' levels deeper than 0.1 eV were 0.4 eV from measured ones on average, and anion vacancies' 0.6 eV; formation energies were 0.5 eV off for Schottky and Frenkel pairs, nearly all in halides, and a like calculation of neutral oxygen vacancies was 0.8 eV off. All those tests but the oxygen vacancies' had VASP's energies for the supercells, and not our DFT code's. The cells weren't relaxed again in our DFT code, which would usually change the energies only slightly."}, "notes": ["Charges from +2 to −2 were calculated, in a supercell of 80 atoms whose images lie 10.8 Å apart. There, at one mean-value k-point, away from Γ, VASP relaxed 17 defect structures with PBEsol, and then, with r²SCAN, the best at each charge that the defect held. A relaxation stops, often at its first step in the second functional, once it is predicted to gain under 4 meV more in the first or 8 meV in the second, and that gain is counted. One that runs out of steps may have up to 50 meV left. The size correction (after Kumagai and Oba) uses a static permittivity of 18 to 21 by axis.", "O₂ is taken as no richer than at 1000 K and 1 bar, and all else is at 0 K.", "The remaining notes are on the crystal's structure and ground state.", "In a wide-gap oxide of Ti, V, Nb, Ta, Mo or W, the gap in r²SCAN is typically 0 to 15% below the measured edge of absorption, by our tests."], "caution": "Some of these results are doubtful; see the notes after them.", "structure": {"cell": {"a": 5.402, "b": 5.556, "c": 9.396, "beta": 124.95}, "sites": [["Ca", "4e", 0.2362, 0.0509, 0.7478], ["Mg", "2a", 0, 0, 0], ["W", "2d", 0.5, 0, 0.5], ["O", "4e", 0.17, 0.1953, 0.4563], ["O", "4e", 0.2589, 0.7162, 0.4509], ["O", "4e", 0.3483, 0.0276, 0.2595]], "relaxed_in": "r²SCAN", "starting_structure": "a measured one from the Crystallography Open Database"}, "values": {"host_band_gap_eV": 4.85, "stable_charges": [0], "further_charges_may_be_stable": true, "transition_levels": [], "formation_energy_with_fermi_level_at_valence_band_top_eV": {"0": 0.89, "-1": 5.91}, "formation_energy_with_fermi_level_in_mid_gap_eV": 0.89, "growth_for_these_energies": {"favours_the_defect": "most", "chemical_potentials_from_elements_at_0_K_eV": {"Mg": -4.85, "Ca": -5.83}, "in_equilibrium_with": ["solid MgO from the Materials Project", "solid CaWO₄ from the Materials Project"]}, "opposite_growth": {"chemical_potentials_from_elements_at_0_K_eV": {"Mg": -2.21, "Ca": -2.76}, "in_equilibrium_with": ["solid Ca₃WO₆ from the Materials Project"], "adds_to_formation_energy_eV": 0.44}}, "ground_state": {"method": "r²SCAN", "program": "our DFT code", "energy_above_hull_meV_per_atom": 0, "magnetic_order": "none"}, "notes_on_the_results": {"notes": ["Aligned by the mean electrostatic potential, HSE06's valence-band top lies 0.74 eV below r²SCAN's, and its conduction-band bottom 0.39 eV above r²SCAN's, whose gap is 3.72 eV with the supercell's settings. These values leave out spin–orbit coupling, which narrows the ground state's gap by 0.08 eV. Unless it is said below, a deep level stays put while those edges move, so its depth changes by that edge's shift.", "The formation energies and levels are from single points in our DFT code with r²SCAN, at the same k-point, on the structures that VASP relaxed: the perfect cell's and the defect's at charges of +2, 0 and −1, and also as the trapped hole distorts it. The elements' energies are our DFT code's too, as the chemical potentials are. The structures, the spins, the orbitals that decide which states count and the relaxation that follows a capture are VASP's. So are r²SCAN's own gap and band edges above, and the energy by which the perfect crystal traps a carrier, which therefore compares only roughly with the energies here.", "The charges' crossing (+2/0) lies 0.70 eV above the valence-band top. No negative state was found to be stable in the gap (though the crossing (0/−1) lies only 0.17 eV inside the conduction band).", "At a charge of 0, it has 6 O at 2.07 to 2.79 Å, where Ca had 8 O at 2.33 to 2.73 Å (of which 2 O are now 2.85 Å away). At a charge of +2, it has 6 O at 2.07 to 2.85 Å, where Ca had 8 O at 2.33 to 2.73 Å (of which 2 O are now 2.66 to 2.99 Å away), and lies 0.5 Å off the site, and one O atom has moved 1.3 Å off its site, and two O have formed a bond of 1.51 Å. At a charge of +1 the defect has the localised hole. 65% of its orbital is on one O, with 23% on another O nearby. The first O's bond to W, of 1.92 Å, lengthens by 0.16 Å, its bond to Mg, of 2.08 Å, lengthens by 0.03 Å, and its 2 bonds to Ca, of 2.34 to 2.51 Å, lengthen by 0.08 Å.", "The following capture's numbers are only for information, and aren't settled, since the energy of one of its two charges isn't. At a charge of +1 the defect can capture an electron from the conduction-band bottom, which frees 3.87 eV. The atoms then move, by 3.2 amu^½ Å in mass-weighted distance, and give 1.39 eV to phonons, so the emission peaks at 2.48 eV. Of that relaxation, 0.36 eV is the correction for the cell's size, mostly for the ions' polarisation beyond it. The motion and its forces are only those within the cell. By the forces that set off that motion, the phonons' mean energy is 54 meV, and so the Huang–Rhys factor is 26. That makes the band 0.64 eV wide at half its height in the cold, and 0.73 eV at 300 K. The two states' parabolas cross 1.1 eV up, which is the classical barrier to capture without light. Any error in HSE06's gap passes into these energies.", "A hole traps itself beside it by 0.98 eV, and in the perfect crystal by 0.85 eV, both by VASP, so the defect hardly binds it, and the energy and levels at a charge of +1 aren't counted. Whether a charge more positive than 0 is stable isn't known, since that turns on an energy that this method can't give.", "These numbers aren't settled, and are only for information. With the Fermi level at the valence-band top, the formation energy came out at −0.51 eV at a charge of +2 and −0.09 eV at +1. A localised carrier's energy is from an orbital of the distorted cell without it, and moves with its band edge from r²SCAN to HSE06. Counted from the valence-band top, the runs put the level (+2/+1) at 0.43 eV and the level (+1/0) at 0.98 eV.", "At a charge of −1, where it isn't stable, the last carriers may be the band's own, which only so small a cell holds near the defect. An electron that might trap itself beside it wasn't sought. This Mg has no valence electron left to give once the defect's charge is 0, so at +2 the further holes are on the host's atoms. Only the nearest neighbours are listed, so longer bonds may be left out. In such a compound of W, HSE06's gap may be too wide as well as too narrow, and the levels' depths err with it. The edges' error also passes into the formation energies of charged states, and of those with a shallow or localised carrier."]}, "run_times": {"this_property": ["Our DFT code, r²SCAN single point, 6 runs: from 10 s (20 atoms, 36 k-points) to 86 s (80 atoms, 1 k-point, spin-polarised, charged cell) on 4 vCPUs, summing to 4.8 min.", "Our DFT code, HSE06 single point with band energies (20 atoms, 24 k-points, bands at 4 k-points): 66 s on 16 vCPUs (AMD EPYC).", "Our DFT code, r²SCAN single point with band energies, 2 runs (20 atoms, 90 k-points): 12 s (bands at 4 k-points) and 29 s (bands at 14 k-points) on 4 vCPUs.", "Our DFT code, r²SCAN DFPT Γ-point phonons, permittivity and Born charges with their ground state (20 atoms, 36 k-points, further k-points of its own for the field's response): 56 s on 16 vCPUs (AMD EPYC).", "pydefect, finite-size charge corrections, 24 runs: 2 to 6 s each on 4 vCPUs, summing to 74 s.", "Its runs, timed or not, include those on the perfect crystal, and any on an element, but not those behind its hull of competing phases."]}}